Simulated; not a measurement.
{"formula": "Pr2O3", "space_group": "Ia-3", "property": "pair of antisites", "of": {"defect": "O and Pr on each other's sites", "charge": 0}, "method": {"name": "r²SCAN supercell, relaxed in a fixed cell", "program": "our DFT code", "known_error": "It wasn't checked against measurement; in our tests larger cells changed it by up to 0.52 eV, and may change it by more where the two atoms aren't neighbours or leave their sites."}, "notes": ["DFT relaxed at least one pair, and any others may have been relaxed only by a learned potential (PET-OMat).", "Only the neutral defect was calculated, though in a crystal with a gap a charged one may cost less.", "The remaining notes are on the crystal's structure and ground state.", "Pr is calculated as trivalent, with its 4f electrons held in the core, so their moment and levels are left out. Its PAW file is pslibrary's, regenerated with an added f projector that was set by agreement with VASP.", "Pr's filled 4f level can really lie above the anions' bands, and narrow the gap greatly.", "The gap in r²SCAN is usually too narrow, unless a real 4f level lies inside it."], "structure": {"cell": {"a": 11.264}, "sites": [["Pr", "8a", 0, 0, 0], ["Pr", "24d", 0.2804, 0, 0.25], ["O", "48e", 0.1007, 0.1406, 0.6284]], "relaxed_in": "r²SCAN", "starting_structure": "a calculated one from the Materials Project"}, "values": {"energy_to_exchange_two_nearby_atoms_eV": null}, "ground_state": {"method": "r²SCAN", "program": "our DFT code", "energy_above_hull_meV_per_atom": 0, "magnetic_order_without_4f_moments": "none"}, "notes_on_the_results": {"notes": ["Its energy isn't settled. No pair that was calculated stays exchanged: on relaxing, an atom goes back to its own site, or to another site of its element, or a like atom takes the site that it left."]}, "run_times": {"this_property": ["The learned potential PET-OMat, relaxations of a supercell with an antisite pair, 2 runs (80 atoms): 34 s (3 defect positions) and 2.4 min (8 defect positions) on 16 vCPUs (Intel Xeon).", "Our DFT code, r²SCAN relaxation in a fixed cell, 12 runs (80 atoms, 4 k-points): from 49 s (20 steps) to 5.8 min (36 steps) on 16 vCPUs, summing to 31 min.", "Our DFT code, r²SCAN single point, 23 runs: from 12 s (40 atoms, 54 k-points) to 2.4 min (80 atoms, 4 k-points, spin-polarised) on 16 vCPUs, summing to 20 min.", "Our DFT code, r²SCAN single point (40 atoms, 2×2×2 k-mesh): 12 s on 4 vCPUs (Intel Xeon).", "Together these used 14 vCPU-hours.", "Its runs, timed or not, include those on the perfect crystal."]}}